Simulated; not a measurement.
{"material": "Ti₃Ga on GaN(000-1)", "family": "contacts to nitride semiconductors", "design": {"semiconductor": "GaN", "face": "(000-1)", "contact": "Ti3Ga"}, "name": "Ti₃Ga on GaN(000-1)", "semiconductor": "GaN", "semiconductor_face": "(000-1)", "contact": "Ti3Ga", "contact_structure": "relaxed from COD 1523233", "contact_space_group": "P6_3/mmc", "spin": "none, so any magnetic order is left out", "terminating_element": null, "segregated_element": null, "method": "Periodic cells of alternating semiconductor and contact, each with two interfaces and its own orientation of the contact, which takes the strain. The learned potential PET-MAD chose each cell's endings and arrangement. Our DFT code then relaxed all but the semiconductor's middle in r²SCAN (PAW, 480 eV). A barrier joins r²SCAN's Fermi level to the bulk's HSE06 band edges through the electrostatic potential in that middle, with spin–orbit coupling in the valence edge. It is the named face's, and the interface energy is the mean of that face's and the opposite one's. The interface energy is against the bulk semiconductor and the strained contact, whose strain energy is the learned potential's, at the chemical potentials given, which are in the middle of any range that is left free, and against the pure element for any added atoms. That with no reservoir has each cell at the potentials that favour it least, of those that the two crystals allow. A relaxation has settled once its forces are under 0.12 eV/Å and the next step promises under 0.03 eV, or once they are under 0.35 eV/Å and two steps have gained under 0.03 eV.", "check_against_measurements": {"summary": "This method failed its comparison with measurements on such contacts. Against published electron barriers of 13 contacts on GaN and AlN, it was 1.16 eV off (root mean square), though studies of n-type and p-type layers differ by more than that among themselves. Within one study, the difference between two contacts was 1.00 eV off, which is worse than the 0.42 eV of predicting none. AlGaN₂, BN, most compounds and interface energies are unchecked. That comparison came before the search was made to favour stoichiometric faces, and a rerun of most of its cases was still worse than predicting none. The calculated gaps of GaN and AlN are 3.15 and 5.61 eV, against a measured 3.43 (Liu et al., MRS Proceedings) and 6.02 (Physical Review B 82, 075208, 2010). So these values are this method's, and aren't known to be a real contact's.", "properties": {}}, "notes": ["on this polar face the barrier is rough, as the potential's slope in the semiconductor's middle is followed in a straight line to the face", "every interface is clean and at 0 K; the search lets the outer 3 to 4 Å of each crystal mix, which for a reactive metal can take up most or all of the contact, as that may be only 11 Å thick", "the search is short and can miss the lowest arrangement, and the barriers have no image lowering or band bending", "the k-mesh is shifted to leave out the zone's centre, so states at a band's very edge aren't sampled; a negative barrier means that the Fermi level lies in the band, and its size is rough", "VASP supplied the band edges' small steps from the k-mesh to the true extrema, and the spin–orbit shift", "in choosing the cells, any more or less N than a stoichiometric face has was priced at whichever end of the semiconductor's range of chemical potentials favours it least", "the search could add or remove outer atoms, so the element that meets the contact needn't be the one that usually ends this face"], "caution": "Some of these results are doubtful; see the notes after them.", "electron_barrier_eV": 0.35, "hole_barrier_eV": 2.8, "hse06_band_gap_eV": 3.15, "interface_energy_J_per_m2": -1.87, "interface_energy_with_no_reservoir_J_per_m2": -1.21, "values_are": "means over the cells", "cells_without_a_result": 0, "barrier_standard_error_eV": 0.27, "barrier_standard_error_is": "from the 0.27 eV by which such a contact's cells usually scatter", "chemical_potentials_against_the_elements_eV": {"Ga": -0.65, "N": -0.65, "Ti": -0.26}, "cells": [{"contact_face": "(0001)", "contact_strains_percent": [-2.8, -2.8], "area_angstrom2": 26.4, "formula": "Ga30N27Ti19", "electron_barrier_eV": 0.35, "hole_barrier_eV": 2.8, "interface_energy_J_per_m2": -1.87, "rough_electron_barrier_at_the_opposite_face_eV": 0.44, "depth_of_the_deepest_atom_whose_bonding_differs_from_the_bulks_angstrom": 5.1, "k_mesh": [6, 6, 1], "largest_force_eV_per_angstrom": 0.147, "relaxation_settled": true, "thickest_mixed_layer_angstrom": 3.3, "contact_atoms": 24, "contact_atoms_over_3.6_angstrom_from_the_semiconductors": 8, "structure_from_the_learned_potential": {"lattice_angstrom": [[4.783, 2.761, 0.0], [-4.783, 2.761, 0.0], [-3.16, 0.303, 37.064]], "species": ["Ti", "Ga", "Ti", "Ti", "N", "Ga", "Ti", "Ti", "Ti", "N", "N", "Ga", "Ti", "N", "Ga", "Ga", "Ga", "N", "N", "Ga", "Ga", "Ga", "N", "N", "N", "Ga", "Ga", "Ga", "N", "N", "N", "Ga", "Ga", "Ga", "N", "N", "N", "Ga", "Ga", "Ga", "N", "N", "N", "Ga", "Ga", "Ga", "N", "N", "N", "Ga", "Ga", "Ga", "N", "N", "N", "Ga", "Ga", "Ga", "N", "Ti", "Ti", "Ti", "N", "N", "Ti", "Ti", "Ti", "Ga", "Ga", "Ti", "Ti", "Ti", "Ga", "Ti", "Ti", "Ti"], "cartesian_positions_angstrom": [[-0.839, 4.719, -15.652], [-3.218, 3.361, -15.609], [1.559, 3.331, -15.578], [-0.851, 1.931, -15.467], [-0.073, 3.379, -14.298], [3.192, 3.482, -13.242], [0.799, 4.971, -13.344], [-1.595, 3.579, -12.831], [0.746, 2.286, -12.748], [-3.303, 3.384, -11.697], [0.142, 3.813, -11.591], [-2.59, 1.466, -11.02], [-0.198, 5.564, -10.896], [-0.226, 5.634, -8.941], [2.85, 3.86, -8.512], [-0.196, 4.016, -7.781], [1.18, 0.892, -7.76], [1.418, 2.845, -7.566], [-1.767, 2.85, -7.565], [-1.617, 2.743, -5.509], [0.015, -0.01, -5.579], [1.596, 2.787, -5.51], [-3.176, 3.702, -4.872], [3.194, 3.677, -4.898], [-0.014, 3.658, -4.876], [-3.188, 3.682, -2.917], [3.188, 3.682, -2.917], [0.0, 3.682, -2.917], [-1.594, 2.761, -2.277], [0.0, 0.0, -2.277], [1.594, 2.761, -2.277], [-1.594, 2.761, -0.32], [0.0, 0.0, -0.32], [1.594, 2.761, -0.32], [-3.188, 3.682, 0.32], [3.188, 3.682, 0.32], [0.0, 3.682, 0.32], [-3.188, 3.682, 2.277], [3.188, 3.682, 2.277], [0.0, 3.682, 2.277], [-1.594, 2.761, 2.917], [0.0, 0.0, 2.917], [1.594, 2.761, 2.917], [-1.592, 2.765, 4.857], [0.001, 0.002, 4.857], [1.594, 2.765, 4.857], [-3.188, 3.684, 5.514], [3.189, 3.685, 5.514], [0.0, 3.684, 5.52], [-3.188, 3.686, 7.442], [-1.594, 0.925, 7.442], [0.0, 3.686, 7.456], [1.59, 2.767, 8.102], [-0.0, 5.522, 8.103], [-1.59, 2.768, 8.104], [0.002, 0.118, 10.027], [1.697, 2.709, 10.027], [-1.688, 2.711, 10.028], [0.003, 3.69, 10.9], [-1.575, 4.601, 12.051], [-0.001, 1.87, 12.054], [1.58, 4.603, 12.052], [-1.595, 0.928, 13.063], [1.594, 0.931, 13.1], [-0.008, 0.785, 14.434], [2.265, 2.392, 14.43], [-2.263, 2.378, 14.436], [0.0, 3.695, 14.452], [-1.596, 0.931, 16.764], [-1.566, 3.714, 16.795], [0.755, 2.324, 16.787], [0.803, 5.034, 16.805], [0.0, 3.685, 19.177], [2.406, 2.323, 19.108], [-2.381, 2.277, 19.172], [-0.031, 0.915, 19.156]]}, "structure_relaxed_in_r2scan": {"lattice_angstrom": [[4.783, 2.761, 0.0], [-4.783, 2.761, 0.0], [-3.213, 0.334, 36.968]], "species": ["Ti", "Ga", "Ti", "Ti", "N", "Ga", "Ti", "Ti", "Ti", "N", "N", "Ga", "Ti", "N", "Ga", "Ga", "Ga", "N", "N", "Ga", "Ga", "Ga", "N", "N", "N", "Ga", "Ga", "Ga", "N", "N", "N", "Ga", "Ga", "Ga", "N", "N", "N", "Ga", "Ga", "Ga", "N", "N", "N", "Ga", "Ga", "Ga", "N", "N", "N", "Ga", "Ga", "Ga", "N", "N", "N", "Ga", "Ga", "Ga", "N", "Ti", "Ti", "Ti", "N", "N", "Ti", "Ti", "Ti", "Ga", "Ga", "Ti", "Ti", "Ti", "Ga", "Ti", "Ti", "Ti"], "cartesian_positions_angstrom": [[-0.782, 4.642, -15.57], [-3.167, 3.302, -15.572], [1.605, 3.273, -15.49], [-0.795, 1.85, -15.349], [-0.026, 3.294, -14.199], [3.2, 3.36, -13.195], [0.848, 4.903, -13.306], [-1.533, 3.462, -12.699], [0.797, 2.188, -12.628], [-3.274, 3.295, -11.61], [0.144, 3.758, -11.519], [-2.6, 1.449, -10.96], [-0.232, 5.525, -10.895], [-0.321, 5.443, -8.89], [2.784, 3.712, -8.555], [-0.275, 3.739, -8.004], [1.074, 0.739, -7.689], [1.342, 2.732, -7.58], [-1.837, 2.725, -7.567], [-1.627, 2.738, -5.521], [0.025, 0.021, -5.56], [1.576, 2.777, -5.532], [-3.155, 3.716, -4.832], [3.174, 3.676, -4.893], [-0.022, 3.675, -4.892], [-3.188, 3.682, -2.917], [3.188, 3.682, -2.917], [0.0, 3.682, -2.917], [-1.594, 2.761, -2.277], [0.0, 0.0, -2.277], [1.594, 2.761, -2.277], [-1.594, 2.761, -0.32], [0.0, 0.0, -0.32], [1.594, 2.761, -0.32], [-3.188, 3.682, 0.32], [3.188, 3.682, 0.32], [0.0, 3.682, 0.32], [-3.188, 3.682, 2.277], [3.188, 3.682, 2.277], [0.0, 3.682, 2.277], [-1.594, 2.761, 2.917], [0.0, 0.0, 2.917], [1.594, 2.761, 2.917], [-1.59, 2.763, 4.867], [-0.001, -0.003, 4.869], [1.591, 2.761, 4.869], [-3.187, 3.678, 5.501], [3.186, 3.684, 5.501], [0.001, 3.682, 5.516], [-3.189, 3.674, 7.448], [-1.6, 0.922, 7.449], [0.009, 3.686, 7.479], [1.597, 2.749, 8.085], [-0.008, 5.529, 8.085], [-1.588, 2.764, 8.104], [-0.156, 0.183, 10.028], [1.677, 2.523, 10.027], [-1.503, 2.805, 10.052], [0.202, 3.791, 10.722], [-1.595, 4.622, 12.071], [-0.008, 1.831, 12.066], [1.538, 4.578, 12.052], [-1.609, 0.931, 13.065], [1.59, 0.91, 13.087], [-0.007, 0.778, 14.46], [2.269, 2.379, 14.449], [-2.281, 2.363, 14.471], [-0.007, 3.681, 14.358], [-1.598, 0.923, 16.777], [-1.556, 3.704, 16.772], [0.753, 2.327, 16.757], [0.791, 5.015, 16.797], [-0.003, 3.66, 19.145], [2.412, 2.312, 19.076], [-2.389, 2.259, 19.178], [-0.032, 0.896, 19.138]]}}], "notes_on_the_results": {"notes": ["in its cell the two crystals have mixed, so the interface isn't abrupt: the barrier there is that of the mixed layer found, and not of the contact's own crystal and face, and the interface energy includes the heat of that reaction, as far as this thin cell and short search let it go", "the search could add or remove atoms at the chemical potentials given, as if from a reservoir, and the interface energy includes what that gained; had the two crystals been their only source, with pure elements left over, the same cells would give −1.21 J/m², or less if those elements reacted in turn"]}, "run_times": ["structure search with the learned potential PET-MAD, 2 runs (76 to 148 atoms): 362 to 603 s each on 16 vCPUs (AMD EPYC, Intel Xeon).", "r²SCAN relaxation in our DFT code (76 atoms): 505 s on 16 vCPUs (Intel Xeon).", "r²SCAN single point in our DFT code (76 atoms): 290 s on 16 vCPUs (Intel Xeon)."]}